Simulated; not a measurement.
{"formula": "Ca2PtSnO6", "space_group": "P2_1/c", "property": "point defect", "of": {"defect": "Al on Sn's site"}, "method": {"name": "r²SCAN supercell at one k-point, searched from several starting structures in PBEsol, relaxed in VASP, given its energies by single points in our DFT code, corrected for its size, and set against HSE06's band edges", "program": "VASP 6.6.1 for the supercells' structures, with our DFT code for their energies, our DFT code for the band edges and the permittivity, and pydefect 0.10.1 for the correction", "known_error": "Twenty-four acceptors' levels were 0.26 eV from measured ones on average, and mostly too deep, and localised holes were up to 0.8 eV too deep; formation energies were 0.5 eV off for Schottky and Frenkel pairs, nearly all in halides, and a like calculation of neutral oxygen vacancies was 0.8 eV off. All those tests but the oxygen vacancies' had VASP's energies for the supercells, and not our DFT code's. The cells weren't relaxed again in our DFT code, which would usually change the energies only slightly."}, "notes": ["Charges from +1 to −1 were calculated, in a supercell of 80 atoms whose images lie 10.9 Å apart. There, at one mean-value k-point, away from Γ, VASP relaxed ten defect structures with PBEsol, and then, with r²SCAN, the best at each charge that the defect held. A relaxation stops, often at its first step in the second functional, once it is predicted to gain under 4 meV more in the first or 8 meV in the second, and that gain is counted. One that runs out of steps may have up to 50 meV left. The size correction (after Kumagai and Oba) uses a static permittivity of 12.8 to 15.7 by axis.", "Only the nearest neighbours are listed, so longer bonds may be left out. In such a compound of Pt, HSE06's gap may be too wide as well as too narrow, and the levels' depths err with it. The edges' error also passes into the formation energies of charged states, and of those with a shallow or localised carrier.", "The remaining notes are on the crystal's structure and ground state.", "In our tests on compounds of Rh, Ir, Pd, Pt or Au with oxygen or a halogen, the gap in r²SCAN was typically 30 to 50% narrower than HSE06's, which may itself be too wide."], "caution": "Some of these results are doubtful; see the notes after them.", "values": {"host_band_gap_eV": 2.76, "stable_charges": [0, -1], "further_charges_may_be_stable": true, "transition_levels": [{"charges": "0/-1", "above_valence_band_eV": 0.46, "below_conduction_band_eV": 2.3, "kind": "hole localised at the defect"}], "formation_energy_with_fermi_level_at_valence_band_top_eV": {"0": 1.51, "-1": 1.96}, "formation_energy_with_fermi_level_in_mid_gap_eV": 0.59, "growth_for_these_energies": {"favours_the_defect": "most", "chemical_potentials_from_elements_at_0_K_eV": {"Al": -6.76, "Sn": -3.68}, "in_equilibrium_with": ["the phases into which the crystal would decompose, in its place", "O₂ gas at 1000 K and 1 bar", "solid CaSnO₃ from the Materials Project", "solid Ca₂SnO₄ from the Materials Project", "solid Ca₂Al₂Sn₂O₉ from the Materials Project"]}, "unpaired_electrons": {"0": 1, "-1": 0}}, "structure": {"cell": {"a": 5.456, "b": 5.64, "c": 9.451, "beta": 124.56}, "sites": [["Ca", "4e", 0.2319, 0.0589, 0.7487], ["Pt", "2a", 0, 0, 0], ["Sn", "2d", 0.5, 0, 0.5], ["O", "4e", 0.1398, 0.2014, 0.4462], ["O", "4e", 0.245, 0.6999, 0.4441], ["O", "4e", 0.3537, 0.0382, 0.2471]], "relaxed_in": "r²SCAN", "starting_structure": "a calculated one from the Alexandria database"}, "ground_state": {"method": "r²SCAN", "program": "our DFT code", "energy_above_hull_meV_per_atom": 37, "magnetic_order": "none"}, "notes_on_the_results": {"notes": ["Aligned by the mean electrostatic potential, HSE06's valence-band top lies 0.91 eV below r²SCAN's, and its conduction-band bottom 0.26 eV above r²SCAN's, whose gap is 1.59 eV with the supercell's settings. These values leave out spin–orbit coupling, which narrows the ground state's gap by 0.09 eV. Unless it is said below, a deep level stays put while those edges move, so its depth changes by that edge's shift.", "The formation energies and levels are from single points in our DFT code with r²SCAN, at the same k-point, on the structures that VASP relaxed: the perfect cell's and the defect's at charges of +1, 0 and −1, and also as the trapped hole distorts it. The elements' energies are our DFT code's too, as the chemical potentials are. The structures, the spins, the orbitals that decide which states count and the relaxation that follows a capture are VASP's. So are r²SCAN's own gap and band edges above.", "At the level (0/−1) the hole is localised on and around one Pt (one with 6 O neighbours). Its energy is taken from the orbital that it empties, in the distorted cell with that orbital filled, since r²SCAN would spread it out, and moves with the valence-band top from r²SCAN to HSE06. In our tests holes that spread this far over their neighbours came out 0.2 to 0.3 eV too deep in a cell of the usual size. It isn't known whether the defect can turn positive, since no starting structure put a second hole into the first one's distortion.", "At a charge of −1, it has 6 O at 1.93 to 1.97 Å, where Sn had 6 O at 2.06 Å. At a charge of 0 the defect has the localised hole. 33% of its orbital is on one Pt, with 18% on one O nearby. The Pt's 6 bonds to O, of 2.02 to 2.05 Å, shorten by between 0.01 and 0.06 Å.", "These energies put the crystal 37 meV per atom above its competing phases of other formulas, so it is taken as level with them, which narrows the chemical potentials' range or fixes them.", "The following capture's numbers are only for information, and aren't settled, since the carrier is loosely trapped, and in GaN such a one's emission came out 0.8 eV too low. At a charge of 0 the defect can capture an electron from the conduction-band bottom, which frees 2.30 eV. The atoms then move, by 0.9 amu^½ Å in mass-weighted distance, and give 0.36 eV to phonons, so the emission peaks at 1.94 eV. Of that relaxation, 0.17 eV is the correction for the cell's size, mostly for the ions' polarisation beyond it. The motion and its forces are only those within the cell. By the forces that set off that motion, the phonons' mean energy is 65 meV, and so the Huang–Rhys factor is 5.5. That makes the band 0.36 eV wide at half its height in the cold, and 0.39 eV at 300 K. The two states' parabolas cross 2.6 eV up, which is the classical barrier to capture without light. Any error in HSE06's gap passes into these energies.", "O₂ is taken as no richer than at 1000 K and 1 bar, and all else is at 0 K. With the Fermi level less than 0.79 eV below the conduction-band bottom its energy is below zero, so it would form until it had pushed the Fermi level back."]}, "run_times": {"this_property": ["Our DFT code, r²SCAN single point (20 atoms, 36 k-points): 11 s on 4 vCPUs (AMD EPYC).", "Our DFT code, HSE06 single point with band energies (20 atoms, 40 k-points, bands at 2 k-points): 87 s on 16 vCPUs (AMD EPYC).", "Our DFT code, r²SCAN single point with band energies (20 atoms, 72 k-points, bands at 4 k-points): 14 s on 4 vCPUs (AMD EPYC).", "Our DFT code, r²SCAN DFPT Γ-point phonons, permittivity and Born charges with their ground state (20 atoms, 72 k-points, further k-points of its own for the field's response): 91 s on 16 vCPUs (AMD EPYC).", "pydefect, finite-size charge corrections, 17 runs: 2 to 4 s each on 4 vCPUs (AMD EPYC), summing to 42 s.", "Our DFT code, r²SCAN single point, 5 runs (80 atoms, 1 k-point): from 24 s to 40 s (spin-polarised) on 4 vCPUs (Intel Xeon), summing to 2.3 min.", "Our DFT code, r²SCAN single point with band energies (20 atoms, 72 k-points, bands at 14 k-points): 21 s on 4 vCPUs (Intel Xeon).", "Its runs, timed or not, include those on the perfect crystal, and any on an element, but not those behind its hull of competing phases."]}}